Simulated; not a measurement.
{"formula": "Cs2CuMnBr6", "space_group": "P4/nmm", "property": "magnetic ground state among collinear orders", "method": {"name": "r²SCAN+U+rVV10 (U = 1.7 eV on Mn)", "program": "dft", "known_error": "On oxides and halides with a U in our tests, it told rightly whether a magnet has a net moment or is an antiferromagnet in 158 of 184, missed measured ordered moments by 0.3 μB on average, and gave an order to 10 of 11 that really have none. Its competing phases and elements may have used any of our builds. Put on one zero, their energies agreed within 0.13 meV per atom in nine of ten, but about one magnetic run in fifty ended in another state."}, "notes": ["The moments are spins alone, and a site's is that within a sphere whose radius is about 0.4 of its atom's shortest bond.", "A label such as Br3 counts that element's sites, in the structure's order.", "r²SCAN binds monovalent Cu in halides too weakly against divalent Cu and the metal, by 0.3 to 0.5 eV for each Cu atom in our tests against measurement. So it makes the real CuCl, CuBr and CuI unstable, and halides with less Cu too stable."], "caution": "Some of these results are doubtful; see the notes after them.", "structure": {"origin_choice": 2, "cell": {"a": 7.369, "c": 11.035}, "sites": [["Cs", "2a", 0.75, 0.25, 0], ["Cs", "2b", 0.75, 0.25, 0.5], ["Cu", "2c", 0.25, 0.25, 0.2487], ["Mn", "2c", 0.25, 0.25, 0.7503], ["Br", "2c", 0.25, 0.25, 0.5213], ["Br", "2c", 0.25, 0.25, 0.9793], ["Br", "8j", 0.013, 0.013, 0.2499]], "relaxed_in": "r²SCAN+U+rVV10 (U = 1.7 eV on Mn)", "starting_structure": "a calculated one from the Alexandria database"}, "values": {"magnetic_order": "ferrimagnetic", "kind_of_order_is_decided_in_this_method": true, "net_moment_μB_per_formula_unit": 4.0, "magnetisation_T": 0.16, "site_moments_μB": {"Cu": -0.41, "Mn": 4.37, "Br3": -0.05}, "list_of_orders_from_another_structure_or_filling": [{"order": "parallel spins on Mn with Cu opposed", "energy_meV_per_magnetic_atom": 0}, {"order": "spins opposed in 1/4 of the Mn–Mn pairs at 7.44 Å and half at 7.50 Å", "energy_meV_per_magnetic_atom": 52}, {"order": "spins opposed in half of the Mn–Mn pairs at 7.44 Å and all at 7.50 Å", "energy_meV_per_magnetic_atom": 88}, {"order": "spins opposed in all of the Mn–Mn pairs at 7.44 Å and none at 7.50 Å", "energy_meV_per_magnetic_atom": 142}]}, "ground_state": {"method": "r²SCAN+U+rVV10", "program": "dft", "energy_above_hull_meV_per_atom": 21}, "notes_on_the_results": {"notes": ["By their coarse meshes of k-points, the list's energies can be several meV off.", "The runs in the list of orders had another structure, spin state or filling of the orbitals than the ground state, so their energies don't measure the coupling of its spins.", "The crystal's structure is within 0.1 Å of space group I4/mmm.", "The crystal's relaxation began in space group I4/mmm with 10 atoms in the primitive cell, and didn't keep that symmetry.", "The pairs that Br bridges at over 140° are Cu–Br–Mn at 5.21 to 5.53 Å (180°), all opposed.", "This is the lowest state found from eight collinear starts. The list's distances and energies, per Mn, are from rougher runs with fewer k-points, on the structure to which parallel spins first relaxed. With the two compared states relaxed and with the full k-points, the best other state of short period whose large spins aren't parallel (spins opposed in half of the pairs at 7.44 Å and all at 7.50 Å) lies 9.1 meV per Mn higher. An order that turns over less often, as with two layers up and two down, or unevenly, as with one spin in four, lies closer to parallel spins, at +4.3 meV per Mn with the full k-points, but isn't counted as the best other state. The gap depends on the magnetic order: on the k-points of the final runs in r²SCAN+U+rVV10, an order with opposed spins at +9.1 meV per Mn has a gap about 0.5 eV wider than the given order's. The list leaves out further states, from +147 up.", "Parallel spins gain 62 meV per Mn by a distortion that changes the crystal's symmetry, to which an opposed order led, and the comparison allows for that.", "The electrons with a U may settle in several states, and this is the lowest that a search found in this cell.", "The crystal has moments on Cu, which has no U, and in our tests on such compounds so narrow a gap in r²SCAN+U+rVV10 was typically a seventh of HSE06's."]}}